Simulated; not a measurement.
{"formula": "MgZn2O3", "space_group": "Immm", "property": "Seebeck coefficient against doping and temperature", "of": {"carriers": "holes"}, "method": {"name": "Boltzmann equation at a constant relaxation time, on r²SCAN's bands with spin–orbit coupling", "program": "The DFT code and BoltzTraP2 26.3.1", "known_error": "In our only tests with gaps over 1 eV in r²SCAN, on three oxides and TiCoSb, whose gaps reach 2.2 eV, it fell short of all 14 measured coefficients, typically by a third."}, "notes": ["BoltzTraP2 interpolated the bands from 628 k-points that symmetry leaves distinct, and misses further points near the edges by about 1 meV.", "Each mass is that of one parabolic band with as many holes and the same conductivity or Seebeck coefficient.", "The values without an axis are for grains of all orientations side by side.", "While one sign of carrier conducts, the coefficient depends on how the relaxation time changes with energy, and not on its length. The second set of values has scattering in proportion to the density of states, which in doped crystals missed measurements by more, nearly always falling short, and sometimes had the wrong sign.", "Doping only moves the Fermi level in the static crystal's bands, which is crude at 10²¹ per cm³. Phonon drag and polarons are left out, and whether the crystal can be so doped or so heated isn't calculated.", "The remaining notes are on the crystal's structure and ground state.", "The gap of an oxide of Zn, Cd, In or tetravalent Sn in r²SCAN is often half the real one."], "caution": "Some of these results are doubtful; see the notes after them.", "structure": {"cell": {"a": 3.007, "b": 4.246, "c": 9.005}, "sites": [["Mg", "2a", 0, 0, 0], ["Zn", "4i", 0, 0, 0.3324], ["O", "2d", 0.5, 0, 0.5], ["O", "4j", 0.5, 0, 0.1633]], "relaxed_in": "r²SCAN", "starting_structure": "a calculated one from the Alexandria database"}, "values": {"net_doping_per_cm3": [1e+18, 1e+19, 1e+20, 1e+21], "seebeck_coefficient_microvolt_per_K": {"300 K": [680, 482, 291, 143], "600 K": [804, 606, 409, 224], "900 K": [860, 662, 464, 271]}, "seebeck_coefficient_with_scattering_by_density_of_states_microvolt_per_K": {"300 K": [597, 399, 207, 59], "600 K": [715, 517, 321, 150], "900 K": [790, 592, 395, 210]}, "seebeck_coefficient_by_axis_microvolt_per_K": {"a": {"300 K": [739, 541, 348, 176], "600 K": [841, 643, 445, 250], "900 K": [884, 686, 487, 290]}, "b": {"300 K": [674, 476, 284, 136], "600 K": [795, 597, 400, 216], "900 K": [850, 652, 454, 261]}, "c": {"300 K": [667, 469, 279, 142], "600 K": [810, 612, 416, 237], "900 K": [885, 687, 489, 298]}}, "conductivity_over_relaxation_time_1e18_per_ohm_m_s": {"300 K": [0.022, 0.22, 2.2, 20], "600 K": [0.019, 0.19, 1.9, 18], "900 K": [0.017, 0.17, 1.7, 17]}, "conductivity_over_relaxation_time_by_axis_1e18_per_ohm_m_s": {"a": {"300 K": [0.0069, 0.069, 0.72, 9.1], "600 K": [0.0088, 0.088, 0.89, 9.3], "900 K": [0.0092, 0.092, 0.92, 9.3]}, "b": {"300 K": [0.052, 0.52, 5.1, 45], "600 K": [0.042, 0.42, 4.1, 39], "900 K": [0.036, 0.36, 3.6, 35]}, "c": {"300 K": [0.0076, 0.076, 0.74, 6.2], "600 K": [0.0063, 0.063, 0.62, 6.0], "900 K": [0.0061, 0.061, 0.61, 6.0]}}, "fermi_level_below_the_valence_band_top_eV": {"300 K": [-0.14, -0.08, -0.01, 0.07], "600 K": [-0.34, -0.22, -0.1, 0.03], "900 K": [-0.57, -0.39, -0.21, -0.02]}, "conductivity_mass_in_electron_masses": {"300 K": [1.3, 1.3, 1.3, 1.4], "600 K": [1.5, 1.5, 1.5, 1.6], "900 K": [1.6, 1.6, 1.7, 1.7]}, "seebeck_mass_in_electron_masses": {"300 K": [4.2, 4.3, 4.4, 5.7], "600 K": [5.5, 5.5, 5.6, 5.9], "900 K": [5.7, 5.7, 5.7, 5.8]}, "highest_power_factor_over_relaxation_time_1e10_W_per_m_K2_s": {"300 K": 41, "600 K": 91, "900 K": 120}, "doping_at_that_power_factor_per_cm3": {"300 K": 1e+21, "600 K": 1e+21, "900 K": 1e+21}, "seebeck_coefficient_at_that_power_factor_microvolt_per_K": {"300 K": 143, "600 K": 224, "900 K": 271}, "gap_of_these_bands_eV": 2.41}, "ground_state": {"method": "r²SCAN", "program": "dft", "energy_above_hull_meV_per_atom": 65, "magnetic_order": "none"}, "notes_on_the_results": {"notes": ["The bands have a gap of 2.41 eV, against a gap of 2.41 eV without spin–orbit coupling.", "Within 0.3 eV of their top, the valence bands have maxima at a point near k = (0, 0.57, 0.01) (2 valleys), at the zone-boundary point k = (0, 0, 1) (one valley, 0.07 eV lower), at a point near k = (0.33, 0.5, 0.5) (4 valleys, 0.11 eV lower), at a point near k = (0, 0.34, 0.99) (2 valleys, 0.20 eV lower) and further off at other points. Here k is in the reciprocal axes of the conventional cell. Valleys with a barrier of under 15 meV between them count as one.", "The highest power factor is sought among the dopings of 10¹⁷ to 10²¹ per cm³ that give the coefficient the carriers' own sign, and leave the Fermi level within 0.5 eV of the gap. At 300, 600 and 900 K it is still rising at one of those limits.", "The remaining notes are on the crystal's structure and ground state.", "Another structure of this formula, one from Alexandria in space group Cc, lies 18 meV per atom below the crystal."]}, "run_times": {"this_property": ["r²SCAN+SOC single point with band energies, 3 runs (6 atoms, 144 k-points): from 10 s (bands at 110 k-points) to 19 s (bands at 295 k-points) on 16 vCPUs (Intel Xeon), summing to 45 s.", "BoltzTraP2, band interpolation and Boltzmann transport (6 atoms, 5 bands, 628 irreducible k-points): 9 s on 4 vCPUs (AMD EPYC).", "BoltzTraP2, band interpolation and search for valleys (6 atoms, 5 bands, 628 irreducible k-points): 6 s on 4 vCPUs (AMD EPYC).", "Together these used 13 vCPU-minutes."]}}